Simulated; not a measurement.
{"formula": "Y6NiSb2", "space_group": "P-62m", "property": "orbital make-up of the electronic states", "method": {"name": "r²SCAN+rVV10, with Löwdin's projections of the states", "program": "our DFT code", "known_error": "In our tests on 61 crystals, our DFT code and VASP agreed within 0.05 eV on a centre and 1 point on a share nine times in ten, but another choice of orbitals often changes a share by 10 to 60% of itself, and typically moves a centre by 0.1 eV, or by 0.3 for an early metal's d and 0.7 for a metal's p."}, "notes": ["Our DFT code projects the states on free atoms' orbitals, made orthogonal by Löwdin's method, and our own script averages over energy, so counts and shares are approximate.", "A shell's centre is the mean energy of the middle 80% of its filled states, over all its element's atoms, and its marks are the means around their 10% and 90% points. Its count includes its share of the bonds, so a formally empty shell has one too.", "Energies are from the Fermi level, and states are counted down to −12 eV, or −17 for Y 4d, Sb 5s and Sb 5p. A shell may have gaps between its marks, so its centre is a mean and needn't be a level. Weight in a distant band can pull a mark far out, and the centre too.", "Densities of states are of both spins, and are converged to about 5%, except beside narrow peaks and in dips. Those at the Fermi level are averaged over about 0.1 eV, so beside a steep edge they take in its tail.", "The rest of the states lies in shells that aren't named, such as most elements' outer s, or in no orbital, as between the atoms. Most metals' empty p shells aren't projected on, so their neighbours' counts and shares take in part of that weight.", "The d shell of Y is wide enough to take in part of the neighbours' states, so its weight in the filled states and at the Fermi level can be too high.", "These states are calculated without spin–orbit coupling, which would split Sb 5p.", "The remaining notes are on the crystal's structure and ground state.", "r²SCAN+rVV10 can give a metal moments that are too large, or that the real one lacks, and can choose the wrong order."], "values": {"filled_shells": {"Y 4d": {"electrons_per_atom": 2.1, "centre_eV": -1.75, "lower_mark_eV": -4.7, "upper_mark_eV": -0.3}, "Ni 3d": {"electrons_per_atom": 8.8, "centre_eV": -1.96, "lower_mark_eV": -2.3, "upper_mark_eV": -1.4}, "Sb 5s": {"electrons_per_atom": 1.5, "centre_eV": -9.91, "lower_mark_eV": -10.3, "upper_mark_eV": -8.6}, "Sb 5p": {"electrons_per_atom": 3.8, "centre_eV": -3.19, "lower_mark_eV": -4.4, "upper_mark_eV": -1.5}}, "states_at_the_fermi_level_per_eV_per_atom": 0.57, "mean_states_per_eV_per_atom_in_ranges_from_the_fermi_level": {"−1.5 to 0 eV": 0.73, "−0.3 to 0 eV": 0.51, "0 to 0.3 eV": 0.83, "0 to 1.5 eV": 0.86}, "shares_at_the_fermi_level_percent": {"Y 4d": 80, "Ni 3d": 5, "Sb 5p": 3, "the rest": 12}, "states_at_the_fermi_level_per_eV_per_atom_of_its_element": {"Y 4d": 0.68, "Ni 3d": 0.24, "Sb 5s": 0.01, "Sb 5p": 0.083}}, "structure": {"cell": {"a": 8.273, "c": 4.066}, "sites": [["Y", "3f", 0.4058, 0, 0], ["Y", "3g", 0.7622, 0, 0.5], ["Ni", "1a", 0, 0, 0], ["Sb", "2d", "1/3", "2/3", 0.5]], "relaxed_in": "r²SCAN+rVV10", "starting_structure": "a calculated one from the Alexandria database"}, "ground_state": {"method": "r²SCAN+rVV10", "program": "our DFT code", "energy_above_hull_meV_per_atom": 9, "magnetic_order": "ferromagnetic"}, "notes_on_the_results": {"notes": ["Within 1.5 eV of the Fermi level the density of states, per eV and atom and averaged over about 0.1 eV, is highest (1.23) at +0.60 eV. It stays above half of that from +0.03 to +1.03 eV. Within 1.5 eV of the Fermi level it is lowest (0.47) at −0.25 eV."]}, "run_times": {"this_property": ["Our DFT code, r²SCAN+rVV10 single point with density of states (9 atoms, 225 k-points, 1,296-point k-mesh for the density of states, spin-polarised): 62 s on 16 vCPUs (AMD EPYC)."]}}